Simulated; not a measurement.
{"formula": "CoNiPd2As2", "space_group": "Ibam", "property": "orbital make-up of the electronic states", "method": {"name": "r²SCAN, with Löwdin's projections of the states", "program": "our DFT code", "known_error": "In our tests on 61 crystals, our DFT code and VASP agreed within 0.05 eV on a centre and 1 point on a share nine times in ten, but another choice of orbitals often changes a share by 10 to 60% of itself, and typically moves a centre by 0.1 eV, or by 0.3 for an early metal's d and 0.7 for a metal's p."}, "notes": ["Our DFT code projects the states on free atoms' orbitals, made orthogonal by Löwdin's method, and our own script averages over energy, so counts and shares are approximate.", "A shell's centre is the mean energy of the middle 80% of its filled states, over all its element's atoms, and its marks are the means around their 10% and 90% points. Its count includes its share of the bonds, so a formally empty shell has one too.", "Energies are from the Fermi level, and states are counted down to −12 eV, or −17 for As 4s and As 4p. A shell may have gaps between its marks, so its centre is a mean and needn't be a level. Weight in a distant band can pull a mark far out, and the centre too.", "Densities of states are of both spins, and are converged to about 5%, except beside narrow peaks and in dips. Those at the Fermi level are averaged over about 0.1 eV, so beside a steep edge they take in its tail.", "The rest of the states lies in shells that aren't named, such as most elements' outer s, or in no orbital, as between the atoms. Most metals' empty p shells aren't projected on, so their neighbours' counts and shares take in part of that weight.", "The remaining notes are on the crystal's structure and ground state.", "r²SCAN puts the magnetic metals Cr, Fe and Co too low in energy beside many of their compounds, so one that has been made can seem unstable, most of all where that element is among its competing phases."], "values": {"filled_shells": {"Co 3d": {"electrons_per_atom": 8.0, "centre_eV": -2.2, "lower_mark_eV": -4.6, "upper_mark_eV": -1.0}, "Ni 3d": {"electrons_per_atom": 8.9, "centre_eV": -2.59, "lower_mark_eV": -4.6, "upper_mark_eV": -1.3}, "Pd 4d": {"electrons_per_atom": 9.2, "centre_eV": -3.51, "lower_mark_eV": -5.7, "upper_mark_eV": -1.7}, "As 4s": {"electrons_per_atom": 1.6, "centre_eV": -12.73, "lower_mark_eV": -13.7, "upper_mark_eV": -6.3}, "As 4p": {"electrons_per_atom": 3.6, "centre_eV": -5.44, "lower_mark_eV": -7.3, "upper_mark_eV": -2.0}}, "states_at_the_fermi_level_per_eV_per_atom": 0.41, "mean_states_per_eV_per_atom_in_ranges_from_the_fermi_level": {"−1.5 to 0 eV": 0.65, "−0.3 to 0 eV": 0.35, "0 to 0.3 eV": 0.73, "0 to 1.5 eV": 0.58}, "shares_at_the_fermi_level_percent": {"Co 3d": 29, "As 4p": 25, "Pd 4d": 18, "Ni 3d": 18, "As 4s": 5, "the rest": 6}, "states_at_the_fermi_level_per_eV_per_atom_of_its_element": {"Co 3d": 0.7, "Ni 3d": 0.43, "Pd 4d": 0.22, "As 4s": 0.056, "As 4p": 0.3}}, "structure": {"cell": {"a": 5.247, "b": 12.009, "c": 5.291}, "sites": [["Co", "4a", 0, 0, 0.25], ["Ni", "4b", 0.5, 0, 0.25], ["Pd", "8j", 0.245, 0.3209, 0], ["As", "8j", 0.2408, 0.1171, 0]], "relaxed_in": "r²SCAN", "starting_structure": "a calculated one from the Alexandria database"}, "ground_state": {"method": "r²SCAN", "program": "our DFT code", "energy_above_hull_meV_per_atom": 20, "magnetic_order": "none"}, "notes_on_the_results": {"notes": ["Within 1.5 eV of the Fermi level the density of states, per eV and atom and averaged over about 0.1 eV, is highest (2.10) at the lower end of that range. Within 1.5 eV of the Fermi level it is lowest (0.21) at −0.60 eV."]}, "run_times": {"this_property": ["Our DFT code, r²SCAN single point with density of states (12 atoms, 8×8×8 k-mesh, 14×14×14 k-mesh for the density of states): 80 s on 16 vCPUs (Intel Xeon)."]}}